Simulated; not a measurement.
{"formula": "TmCu3Mn4O12", "space_group": "Im-3", "property": "optical response and colour of a metal", "method": {"name": "r²SCAN+U (U = 3 eV on Cu and 1.7 eV on Mn)", "program": "our DFT code", "known_error": "In our tests on 21 metals, its reflectance near 633 nm missed the measured one by 4 percentage points in the median, but by 19 to 28 in copper, TiN and AuAl₂, and in an earlier test by 38 in VN."}, "notes": ["The spectrum is that of independent particles, without local fields or spin–orbit coupling. The free electrons' damping isn't calculated, but taken as 0.1 eV. The transitions between bands are smeared by 0.1 eV, and their lifetimes, which would smooth peaks and dips, are left out.", "A reflectance is a flat surface's at normal incidence, and the colour is that of its mirror reflection in daylight. They and ε are means over polarisations. The film is free-standing and has that mean ε, and the sunlight is AM1.5G. The sphere is far smaller than the wavelength, and a value for a range is a mean over photon energy.", "These are the figures of the magnetic order that is given, and can change much with that order. The plasma energy and colour can be far off if the moments are false. The 4f electrons of Tm are held in the core, so every transition from or to them is missing.", "The lowest plasmon is taken as the first energy at which ε₁ rises through zero with an ε₂ under 2, or under 5 if that zero is sharp.", "The remaining notes are on the crystal's structure and ground state.", "Tm is calculated as trivalent, with its 4f electrons held in the core, so their moment and levels are left out. Its PAW file is pslibrary's, regenerated with an added f projector that was set by agreement with VASP.", "r²SCAN+U can choose the wrong magnetic order, or give one to a crystal that really has none."], "caution": "The crystal's structure or ground state is in some doubt; see the notes after the results.", "values": {"unscreened_plasma_energy_of_free_electrons_eV": 2.06, "lowest_plasmon_eV": null, "interband_onset_eV": null, "reflectance_percent": {"450 nm": 28, "550 nm": 23, "633 nm": 25, "650 nm": 25}, "permittivity_at_633_nm": {"ε1": 7.0, "ε2": 4.2}, "interband_ε2": {"0.5 eV": 4.3, "0.75 eV": 2.1, "1 eV": 1.5, "1.25 eV": 1.4, "1.5 eV": 1.3, "2 eV": 4.0, "3 eV": 6.0, "5 eV": 6.3}, "colour_CIELAB": {"L*": 55, "a*": 4, "b*": -7, "C*": 8}, "sunlight_absorbed_by_an_opaque_piece_percent": 75, "daylight_through_a_10_nm_film_percent": 66, "absorption_of_a_small_sphere_in_water_um2_per_um3": {"400 to 700 nm": 7.5, "700 to 1350 nm": 3.3}, "mean_interband_ε2_from_800_to_2500_nm": 1.9}, "structure": {"cell": {"a": 7.241}, "sites": [["Tm", "2a", 0, 0, 0], ["Cu", "6b", 0, 0.5, 0.5], ["Mn", "8c", 0.25, 0.25, 0.25], ["O", "24g", 0, 0.1772, 0.2959]], "relaxed_in": "r²SCAN+U (U = 3 eV on Cu and 1.7 eV on Mn)", "starting_structure": "a calculated one from the Materials Project"}, "ground_state": {"method": "r²SCAN+U", "program": "our DFT code", "energy_above_hull_meV_per_atom": 12, "magnetic_order_without_4f_moments": "ferrimagnetic"}, "notes_on_the_results": {"notes": ["The mean ε₁ first rises through zero at 0.83 eV, but with an ε₂ of 2.4 that is too damped to count as a plasmon. With such a loss a zero counts only if its width is under a fifth of its energy, and this one's width is 0.23 eV, which depends on the assumed damping. The mean ε has no plasmon up to 24 eV.", "Up to 8 eV, the mean ε₂ of the transitions between bands has local peaks of 4.1 at 2.0 eV and 8.0 at 4.4 eV. It is already over 1 at 0.3 eV, the lowest energy that is looked at, so no onset is given.", "Between 0.5 and 5 eV, a small sphere of it in water absorbs with its most prominent peak at 0.73 eV, where its cross-section for each volume is 22 μm² per μm³ and ε is −2.5 + 3.3i. By 5 eV that cross-section has risen further, to 56. The sphere's plasmon needs ε₁ near −3.5 and a small ε₂.", "The remaining notes are on the crystal's structure and ground state.", "The ground state's Fermi level lies about 0.6 eV above a gap of about 0.4 eV, with 1 electron between them for every 20 atoms.", "The crystal comes out as a metal with its U, which suits insulators: a U favours moments, and an order of charges or orbitals that would open a gap can be missed."]}, "run_times": {"this_property": ["Our DFT code, r²SCAN+U single point with independent-particle optics (20 atoms, 8×8×8 k-mesh, 198 bands, k·p interpolation between the k-points, spin-polarised): 56 s on 16 vCPUs (AMD EPYC)."]}}